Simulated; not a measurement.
{"formula": "ZrBr2Cl6", "space_group": "C2/c", "property": "electric field gradients and quadrupole couplings", "method": {"name": "r²SCAN+rVV10", "program": "dft", "known_error": "In our tests on 74 crystals, 83 quadrupole couplings of various elements lay typically 10% from the measured ones, and within 25% four times in five, though small ones can be far off."}, "notes": ["The gradients are for atoms at rest. Vzz is the tensor's principal value of largest size. A coupling is the size of eQVzz/h, for the isotope's tabulated quadrupole moment Q (Stone, IAEA, INDC(NDS)-0833, 2021). A site's number counts its element's sites in the structure's order.", "The remaining notes are on the crystal's structure and ground state.", "The gap of a halide in r²SCAN+rVV10 is typically 25 to 35% too narrow, by our tests."], "caution": "Some of these results are doubtful; see the notes after them.", "structure": {"cell": {"a": 14.327, "b": 11.946, "c": 6.844, "beta": 115.12}, "sites": [["Zr", "4e", 0, 0.0922, 0.25], ["Br", "8f", 0.1338, 0.4996, 0.5007], ["Cl", "8f", 0.0989, 0.0716, 0.6572], ["Cl", "8f", 0.1239, 0.2181, 0.2496], ["Cl", "8f", 0.1338, 0.3611, 0.7555]], "relaxed_in": "r²SCAN+rVV10", "starting_structure": "a calculated one from the Alexandria database"}, "values": {"sites": {"Zr": {"Vzz_1e21_V_per_m2": 4.66, "asymmetry": 0.9, "isotope": "91Zr", "quadrupole_coupling_size_MHz": 19.8, "highest_NQR_line_MHz": 5.34}, "Br": {"Vzz_1e21_V_per_m2": 130, "asymmetry": 0.02, "isotope": "79Br", "quadrupole_coupling_size_MHz": 974, "highest_NQR_line_MHz": 487}, "Cl1": {"Vzz_1e21_V_per_m2": 6.23, "asymmetry": 0.98, "isotope": "35Cl", "quadrupole_coupling_size_MHz": 12.3, "highest_NQR_line_MHz": 7.07}, "Cl2": {"Vzz_1e21_V_per_m2": 4.0, "asymmetry": 0.63, "Vzz_axis": "towards a neighbouring Zr", "isotope": "35Cl", "quadrupole_coupling_size_MHz": 7.9, "highest_NQR_line_MHz": 4.2}, "Cl3": {"Vzz_1e21_V_per_m2": -25.7, "asymmetry": 0.27, "Vzz_axis": "at 90° to its shortest bond (to Br)", "isotope": "35Cl", "quadrupole_coupling_size_MHz": 50.8, "highest_NQR_line_MHz": 25.7}}}, "ground_state": {"method": "r²SCAN+rVV10", "program": "dft", "energy_above_hull_meV_per_atom": 38, "magnetic_order": "none"}, "notes_on_the_results": {"notes": ["By Löwdin's projections, Cl1's p orbital along the axis of Vzz holds 1.74 electrons, and the two across it 1.84 each on average; Cl2's p orbital along the axis of Vzz holds 1.71 electrons, and the two across it 1.81 each on average; Cl3's p orbital along the axis of Vzz holds 1.99 electrons, and the two across it 1.55 each on average. These counts move charge from anions to cations, so they compare only between sites with like neighbours, and to about 0.03 electron. In our tests such counts followed large changes of a gradient, but not always those of about 10%.", "Where the asymmetry is near 1, Vzz's sign and axis say little."]}, "run_times": {"this_property": ["r²SCAN+rVV10 single point with electric field gradients (18 atoms, 90 k-points): 17 s on 16 vCPUs (Intel Xeon).", "r²SCAN+rVV10 single point (18 atoms, 90 k-points): 23 s on 16 vCPUs (Intel Xeon).", "Together these used 11 vCPU-minutes."]}}